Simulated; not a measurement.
{"property": "formation energy and charge levels of a defect in a 2D semiconductor or insulator", "host": "monolayer HfS₂ (1T)", "formula": "HfS2", "defect": "an adatom of Cl", "symbol": "Cl_ad", "series": ["Adatoms on monolayer HfS₂, with what is put in changing", "Monolayers with Cl as an adatom, with the host changing"], "method": "Plane-wave PAW DFT in our DFT code, on a free-standing monolayer that repeats only in its plane, with no symmetry and no vibrations. r²SCAN+rVV10 made 90 rough relaxations in a cell of 36 sites at one k-point, from different sites, remade bonds, random moves and net spins, and from the lowest neutral shapes among 120 relaxations in the learned potential PET-MAD and in another. r²SCAN+rVV10 relaxed the lowest few at each charge in the main cell of 108 sites at Γ, and HSE06, which has no dispersion here, relaxed the lowest few of those, and each charge's shape at the next. r²SCAN+rVV10 also tried HSE06's lowest. rev-vdW-DF2 relaxed only r²SCAN+rVV10's lowest, or failing that HSE06's. Each of these three functionals has its own lattice, which is held. Forces were brought under 0.025 eV/Å. The charges from −2 to +2 were tried. The screened hybrid is a single point on HSE06's structure. It is r²SCAN with a share of exact exchange that follows the sheet's calculated screening, from 10% at short range to 100% at long range. Spin–orbit coupling is only in the values that name it, which are single points with any moment along the normal. Each listed charge's lowest state in the main cell was tested by our DFT code's search for lower electronic states. A charged cell is corrected to a lone defect by our own form of the dielectric-slab correction (after Komsa and others, Phys. Rev. X 4, 031044), with r²SCAN+rVV10's static polarisabilities and the far atoms' potentials.", "lab_check_and_known_error": "This kind missed its lab check for levels, sites and ionisation energies, and passed it for the type of doping. The levels were measured by tunnelling in Mo and W dichalcogenides on substrates, while these sheets are free, and are themselves uncertain by 0.1 to 0.35 eV. With spin–orbit shifts added, HSE06's one-electron levels missed 21 measured depths by 0.30 eV on average (14% of the gap, against a mark of 10%), mostly by being shallower, and ordered 87% of clearly different pairs rightly. Its charge transition levels missed 12 by 0.29 eV (15%), the screened hybrid's by 0.27 (14%), and both ordered only 55% rightly. HSE06 had the measured type of doping in 24 of 26 cases, and the site, shape or spin in 10 of 14, some of them measured on thicker crystals, and two hosts' ionisation energies missed by 3% on average. Before doubtful measurements were set aside those were 25 of 29, 10 of 15 and, for three hosts, 6%. No formation energy was checked against a measurement. In r²SCAN+rVV10, and mostly in Mo and W dichalcogenides, a cell about twice as large moved formation energies and levels by 0.02 eV on average (under 1% of the mean energy or gap), though a shallow carrier's can move by 0.2. In that functional VASP repeated 49 formation energies to 0.02 eV on average (0.7% of their mean size), and 99 levels to under 0.01 eV (0.3% of the gap). In 59 cases from across this kind, a search with three times the starts found an HSE06 state that was over 0.1 eV lower (4% of a typical gap) at 10 of 195 charges, by up to 0.85 eV, though at none in a Mo or W dichalcogenide.", "definitions": "A defect counts as named while its guests stay near their sites and no other atom leaves its own by most of a bond. Other defects of the same atoms, such as swaps, weren't searched in full. Charge transition levels are thermodynamic, between the lowest shapes and spins found at each charge, and include the weakly screened energy of charging a sheet in vacuum. Of the band gaps, only the screened hybrid's and G₀W₀'s have that energy too, so a level just beyond another method's edge (a negative depth) can be inside a free sheet's gap. The screened hybrid's depths can be a few tenths of an eV too large, as its gap is mostly wider than G₀W₀'s and lacks spin–orbit coupling. A substrate or a dielectric would narrow the gap, and make donors and acceptors shallower. A carrier spreads over the cell if its mean weight on the outer half of the atoms is over 60% of that on all. A charge that is only such a carrier isn't counted, and a method that doesn't hold a charge has no value for its levels. A defect that is positive at mid-gap acts as a donor, and one that is negative as an acceptor, while a neutral one may still be a deep trap. There two charges are given where a level lies within 0.1 eV, and a neutral defect's spread carrier counts as given up. The screening length is 2π times the in-plane polarisability. One-electron levels are Kohn–Sham eigenvalues above that method's valence band, aligned by the far atoms with no charge correction. They're among the ten bands on either side of the last filled one, less those that spread over the cell. Without spin or spin–orbit coupling each holds two electrons. HSE06's solid reservoirs have r²SCAN+rVV10's cells, which are scaled to its own minimum unless they hold layers, chains or molecules. In a limit that is rich in one of the host's elements, the monolayer sets the other's, and no further compound is considered. A method in which the monolayer is unstable against its elements has no such limits. Heights count from the bent sheet, and nearest atoms are in Å from the defect's middle, with z along the normal. Moments are Hirshfeld's. A small v is a vacancy.", "notes": ["At the charge +2, r²SCAN+rVV10 didn't hold a further hole at the defect, though a run held it with the same atoms as another defect.", "At the charge -2, r²SCAN+rVV10 didn't hold a further electron at the defect."], "host_values": {"lattice_constants_Å": {"HSE06": [3.649], "r²SCAN+rVV10": [3.633], "rev-vdW-DF2": [3.629]}, "bonds_in_HSE06_Å": {"Hf–S": [2.55]}, "band_gap_eV": {"HSE06": 2.18, "screened hybrid": 3.05, "r²SCAN+rVV10": 1.63, "rev-vdW-DF2": 1.22, "r²SCAN+rVV10 with spin–orbit coupling": 1.56, "G₀W₀ from r²SCAN, on HSE06's structure": 3.04}, "valence_band_from_the_vacuum_eV": {"HSE06": -7.06, "screened hybrid": -7.5, "r²SCAN+rVV10": -6.71, "rev-vdW-DF2": -6.52, "r²SCAN+rVV10 with spin–orbit coupling": -6.64}, "static_screening_length_in_r²SCAN+rVV10_Å": 101.8, "carriers_trapped_by_the_perfect_sheet": {"about": "In the same cells and methods, the sheet with no defect was searched for a pair of holes or of electrons that traps itself, from joined atoms and broken bonds, and in HSE06 for a single carrier, from a few distortions. A positive depth means that they are lower trapped than in the band, and a negative one that the state is metastable. No barrier to trapping was calculated, and none of this was checked against a measurement.", "states": [{"carriers": "two holes", "structure_in_HSE06": "Of the host's atoms, these have drawn together: S–S from 3.65 to 2.09 Å. Of the host's atoms, these have drawn apart: Hf–S from 2.55 to 3.66 Å (×2). The sheet bends by 0.2 Å across the cell.", "transition": "(+2/0)", "above_the_valence_band_eV": {"HSE06": -0.27, "screened hybrid": 0.06, "r²SCAN+rVV10": -0.7}}]}, "formation_energy_eV_per_formula_unit": {"HSE06": -5.32, "r²SCAN+rVV10": -5.21, "rev-vdW-DF2": -4.72}}, "formation_energy_when_neutral_eV": {"from Cl₂ gas": {"HSE06": 0.82, "r²SCAN+rVV10": 0.55, "rev-vdW-DF2": 0.48}}, "energy_released_as_the_free_neutral_atom_joins_the_sheet_eV": {"HSE06": 0.49, "r²SCAN+rVV10": 0.76, "rev-vdW-DF2": 0.93}, "charge_with_the_Fermi_level_at_mid_gap": {"HSE06": "-1", "screened hybrid": "-1", "r²SCAN+rVV10": "-1", "rev-vdW-DF2": "-1"}, "charges_stable_within_the_gap": {"HSE06": [1, -1], "screened hybrid": [1, -1]}, "charge_transition_levels": [{"transition": "(+1/0)", "from_the_vacuum_eV": {"HSE06": -5.68, "screened hybrid": -5.77, "r²SCAN+rVV10": -5.79, "rev-vdW-DF2": -5.83, "r²SCAN+rVV10 with spin–orbit coupling": -5.78}, "above_the_valence_band_eV": {"HSE06": 1.38, "screened hybrid": 1.72, "r²SCAN+rVV10": 0.92, "rev-vdW-DF2": 0.69, "r²SCAN+rVV10 with spin–orbit coupling": 0.86}, "below_the_conduction_band_eV": {"HSE06": 0.8, "screened hybrid": 1.33, "r²SCAN+rVV10": 0.7, "rev-vdW-DF2": 0.53, "r²SCAN+rVV10 with spin–orbit coupling": 0.71}, "notes_on_the_results": {"caution": ["In HSE06 the charge 0 is never the lowest (negative U)."]}}, {"transition": "(0/-1)", "from_the_vacuum_eV": {"HSE06": -6.52, "screened hybrid": -6.57, "r²SCAN+rVV10": -6.46, "rev-vdW-DF2": -6.47, "r²SCAN+rVV10 with spin–orbit coupling": -6.45}, "above_the_valence_band_eV": {"HSE06": 0.54, "screened hybrid": 0.93, "r²SCAN+rVV10": 0.25, "rev-vdW-DF2": 0.05, "r²SCAN+rVV10 with spin–orbit coupling": 0.19}, "below_the_conduction_band_eV": {"HSE06": 1.65, "screened hybrid": 2.13, "r²SCAN+rVV10": 1.37, "rev-vdW-DF2": 1.17, "r²SCAN+rVV10 with spin–orbit coupling": 1.37}, "notes_on_the_results": {"caution": ["In HSE06 the charge 0 is never the lowest (negative U)."]}}, {"transition": "(+1/-1)", "from_the_vacuum_eV": {"HSE06": -6.1, "screened hybrid": -6.17, "r²SCAN+rVV10": -6.12, "rev-vdW-DF2": -6.15, "r²SCAN+rVV10 with spin–orbit coupling": -6.12}, "above_the_valence_band_eV": {"HSE06": 0.96, "screened hybrid": 1.33, "r²SCAN+rVV10": 0.59, "rev-vdW-DF2": 0.37, "r²SCAN+rVV10 with spin–orbit coupling": 0.52}, "below_the_conduction_band_eV": {"HSE06": 1.23, "screened hybrid": 1.73, "r²SCAN+rVV10": 1.04, "rev-vdW-DF2": 0.85, "r²SCAN+rVV10 with spin–orbit coupling": 1.04}}], "agreement_of_the_methods": "HSE06, r²SCAN+rVV10 and rev-vdW-DF2 agree on the sign of the formation energy from the elements, and span 0.34 eV, or 41% of the largest. HSE06, screened hybrid, r²SCAN+rVV10 and rev-vdW-DF2 agree on its charge at mid-gap. From the vacuum, the 4 functionals' (+1/0) levels span 0.15 eV, or 7% of HSE06's gap. From the vacuum, the 4 functionals' (0/-1) levels span 0.11 eV, or 5% of HSE06's gap. From the vacuum, the 4 functionals' (+1/-1) levels span 0.07 eV, or 3% of HSE06's gap.", "states": [{"charge": 1, "method": "HSE06", "net_spin_μB": 0, "structure": "One Cl lies 1.92 Å beyond the sheet's outer plane of atoms, in line with a site of S along the normal, with 1 S at 2.00 Å.", "Bader_charges_e": ["Cl -0.16"], "one_electron_levels_in_the_gap_eV": {"HSE06": ["2.07: empty, 52% on Hf, 45% on S"], "r²SCAN+rVV10 with spin–orbit coupling": ["1.42 (×2): empty"]}, "charge_correction_eV": 0.5, "nearest_atoms": ["Cl 0.00 0.00 3.26", "S 0.00 0.00 1.26", "S 1.82 3.13 1.36", "S 3.62 0.01 1.36", "S -1.83 3.13 1.36", "S 1.80 -3.15 1.36", "S -1.80 -3.15 1.36", "S -3.62 0.01 1.36", "Hf -1.97 1.13 -0.17", "Hf 1.97 1.13 -0.18", "Hf 0.00 -2.28 -0.17"]}, {"charge": 0, "method": "HSE06", "net_spin_μB": 1, "structure": "One Cl lies 2.32 Å beyond the sheet's outer plane of atoms, in line with a site of S along the normal, with 1 S at 2.35 Å.", "largest_moments_μB": ["Cl 0.48", "S 0.22", "Hf 0.05", "Hf 0.05"], "Bader_charges_e": ["Cl -0.29"], "one_electron_levels_in_the_gap_eV": {"HSE06": ["0.56: up, filled, 54% on S, 32% on Cl, 13% on Hf", "1.92: down, empty, 41% on S, 39% on Hf, 20% on Cl"], "r²SCAN+rVV10 with spin–orbit coupling": ["0.51: filled", "1.26: empty"]}, "nearest_atoms": ["Cl 0.00 0.00 3.73", "S 0.00 0.00 1.39", "S -1.81 -3.15 1.42", "S -3.64 0.01 1.42", "S 1.82 -3.15 1.42", "S -1.82 3.15 1.42", "S 1.83 3.15 1.42", "S 3.64 0.01 1.42", "Hf -1.85 1.07 -0.04", "Hf 0.00 -2.13 -0.04", "Hf 1.85 1.07 -0.04"], "next_states_found": [{"higher_by_eV": {"HSE06": 0.27}, "net_spin_μB": 1, "structure": "One Cl lies 1.80 Å beyond the sheet's outer plane of atoms, in line with a site of Hf along the normal, with 1 Hf at 2.41 Å. The sheet bends by 0.4 Å across the cell."}]}, {"charge": -1, "method": "HSE06", "net_spin_μB": 0, "structure": "One Cl lies 1.81 Å beyond the sheet's outer plane of atoms, in line with a site of Hf along the normal, with 1 Hf at 2.43 Å. The sheet bends by 0.4 Å across the cell.", "Bader_charges_e": ["Cl -0.63"], "one_electron_levels_in_the_gap_eV": {"HSE06": [], "r²SCAN+rVV10 with spin–orbit coupling": []}, "charge_correction_eV": 0.52, "nearest_atoms": ["Cl 0.00 0.00 3.64", "Hf 0.00 0.00 1.21", "S -2.15 -1.24 1.85", "S 2.16 -1.24 1.85", "S 0.00 2.49 1.85"], "next_states_found": [{"higher_by_eV": {"HSE06": 1.27}, "net_spin_μB": 0, "structure": "One Cl lies 2.50 Å beyond the sheet's outer plane of atoms, in line with a site of S along the normal, with 1 S at 2.47 Å."}]}], "lowest_neutral_shapes_of_the_search": [{"method": "r²SCAN+rVV10, roughly, in the small cell", "above_the_lowest_eV": 0.0, "net_spin_μB": 1, "structure": "One Cl lies 2.30 Å beyond the sheet's outer plane of atoms, in line with a site of S along the normal, with 1 S at 2.34 Å."}, {"method": "r²SCAN+rVV10, roughly, in the small cell", "above_the_lowest_eV": 0.08, "net_spin_μB": 1, "structure": "One Cl lies 1.65 Å beyond the sheet's outer plane of atoms, leaning from its nearest atom, with 1 Hf at 2.61 Å."}, {"method": "r²SCAN+rVV10, roughly, in the small cell", "above_the_lowest_eV": 1.2, "net_spin_μB": 1, "structure": "One S lies 0.53 Å beyond the sheet's outer plane of atoms, with 1 S at 2.11 Å and 2 Hf at 2.49 and 2.87 Å. One Cl lies 0.57 Å outwards and 0.89 Å sideways from a site of S, with 2 Hf at 2.60 and 2.63 Å. From it, that site's other neighbours are 1 Hf at 3.82 Å."}], "run_times": ["r²SCAN+rVV10 single point in our DFT code (36 atoms): 14 s on 4 vCPUs (AMD EPYC).", "r²SCAN+rVV10 rough relaxations of the search, up to eight in turn, in our DFT code, 15 runs (37 atoms): 76 to 9,849 s each on 4 vCPUs (AMD EPYC, Intel Xeon).", "relaxations with a learned potential, and not DFT (37 atoms): 7 s on one shared H100.", "relaxations with the learned potential PET-MAD, and not DFT (37 atoms): 92 s on 16 vCPUs (AMD EPYC).", "r²SCAN+rVV10 single point in our DFT code, 5 runs (108 to 109 atoms): 43 to 122 s each on 16 vCPUs (AMD EPYC).", "r²SCAN+rVV10 relaxation in our DFT code, 10 runs (109 atoms): 128 to 5,365 s each on 16 vCPUs (AMD EPYC, Intel Xeon).", "HSE06 single point in our DFT code (108 atoms): 17 s on one H200.", "HSE06 relaxation in our DFT code, 8 runs (109 atoms): 14 to 26 s each on one H200.", "HSE06 search for a lower electronic state in our DFT code, 3 runs (109 atoms): 33 to 48 s each on one H200.", "r²SCAN+rVV10 search for a lower electronic state in our DFT code, 4 runs (109 atoms): 262 to 348 s each on 16 vCPUs (AMD EPYC, Intel Xeon).", "screened hybrid single point in our DFT code (108 atoms): 38 s on one H200.", "screened hybrid single point with a search for a lower electronic state in our DFT code, 3 runs (109 atoms): 43 to 103 s each on one H200.", "rev-vdW-DF2 single point in our DFT code (108 atoms): 30 s on 16 vCPUs (AMD EPYC).", "rev-vdW-DF2 relaxation with a search for a lower electronic state in our DFT code, 3 runs (109 atoms): 84 to 511 s each on 16 vCPUs (AMD EPYC, Intel Xeon).", "r²SCAN+rVV10 spin–orbit single point in our DFT code (108 atoms): 22 s on one H100.", "r²SCAN+rVV10 spin–orbit single point with a search for a lower electronic state in our DFT code, 3 runs (109 atoms): 18 to 37 s each on one H200."]}